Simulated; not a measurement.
{"step": "Ir(CH3C(O)CHC(CH2)O)(acac)* → Ir(acac)* + CH3C(O)CHC(CH2)O*", "abbreviations": {"acac": "acetylacetonate, C5H7O2"}, "face": "IrAl(110)", "about": "Part of a network of reactions for the thermal atomic layer deposition of IrAl on itself. The slab was cut from the crystal at rev-vdW-DF2's lattice (a = 3.006 Å), and is 6.5 Å thick, with its lowest 50% of atoms held and Al and Ir outermost. In rev-vdW-DF2 it had the lowest surface energy, by only 1 to 3%, of 8 endings of 5 low-index faces that aren't polar, each in its smallest cell, at chemical potentials midway between those of the film's equilibria with its two neighbouring solids. In rev-vdW-DF2's tests of this slab with Cl, CO and an adatom, a finer k-mesh than the energies' moved an energy of adsorption by up to 0.04 eV (2.2%), a wider cell (where the site was the same) by 0.02 eV (1.0%), and more held layers by 0.08 eV (4.1%), where the percentages are of those energies' mean size.", "method": "Plane-wave PAW DFT in our DFT code. rev-vdW-DF2 made the structures and vibrations, from starts that learned potentials proposed, and r²SCAN+rVV10, optB88-vdW and RPBE are single points on those structures. optB88-vdW is close kin to rev-vdW-DF2, so their agreement shows little, and RPBE has no dispersion, so it binds large fragments too weakly. A star marks what is adsorbed. Each fragment is alone in its cell on a clean face, where a film that grows is crowded and rough. Energies are electronic, with no zero-point energy unless they say so. The slab is Al56Ir56, with its lowest 56 atoms held, in a cell of 1.79 nm² by 27.5 Å, with a dipole correction. Its k-mesh is 2×2 shifted for structures and 2×2 shifted for energies, which are extrapolated from a Gaussian smearing of 0.2 eV. Each energy had a search for lower electronic states. rev-vdW-DF2's also tested for a magnet, and the other methods have spin only where it found one. Wavenumbers are with the slab held still, so by the reduced mass the stretch of a bond to one of its atoms is too low, by up to about half where that atom is much the lighter. Reactants and products are each at their lowest found, and apart, from runs that aren't among those timed here. Atoms count as bonded within 1.22 times the sum of their covalent radii plus 0.1 Å, and hollows of different stacking aren't told apart.", "search": "The learned potential PET-MAD began 32 scans, and refined the lowest, which it also tried at 24 other places. Another learned potential climbed from 32 copies of the lowest tops. A second search began from a low pose of Ir(CH3C(O)CHC(CH2)O)(acac)* that DFT had relaxed. DFT tried 3 of the lowest paths, and a lower one may exist. Moves between sites and conformers are taken to be faster than the step. One calculator jumped between all these structures, which is the likely cause of any warning on its trajectory's energy.", "known_errors": ["Against 15 barriers of small molecules on Ru, Rh, Ir and NiAl, derived from measurements (three are those of functionals that match molecular beams, one of them RPBE), the mean absolute error was 0.41 eV (46% of the mean size) in rev-vdW-DF2, 0.50 (55%) in r²SCAN+rVV10, 0.35 (39%) in optB88-vdW and 0.16 (18%) in RPBE. On average rev-vdW-DF2 put the 7 from the gas 0.56 eV (77%) too low, the 5 splittings on the surface 0.29 eV (31%) too low and the 3 recombinations 0.28 eV (22%) too high. In rev-vdW-DF2, 29 differences between them of over 0.2 eV (0.87 on average) were 58% off, and 86% had the right sign. So rev-vdW-DF2 missed our pass mark (0.2 eV and 25%, with differences under 50% off and 85% right in sign). RPBE met it. Trends between faces are barely tested. No measured case had a halogen, a precursor or a large ligand, or was on Mo or a silicide.", "In all 26 whole reactions that were checked against tabulated enthalpies (of metal halides, carbonyls and RuO₄), all four methods put the way from the gaseous precursor to the film too far uphill, by a mean 1.6 to 1.9 eV a molecule (47% to 57% of the mean size). Their spread doesn't show this error, and how it's shared among the steps is unknown.", "A random 162 steps were searched again on PET-MAD alone, about three times as hard and from another seed. In rev-vdW-DF2 its top was over 0.1 eV lower (about 14% of a typical barrier) in 24, and that much higher in 11. Only 10 of the lower ones were converged saddles that lead to the products, and those were at most 0.5 eV lower.", "As a test of the program alone, VASP made r²SCAN+rVV10 single points on the same structures for 1099 steps of smaller fragments without spin. Its barriers differed from our DFT code's by a mean 0.004 eV (0.6% of their mean size), and by at most 0.03."], "outcome": "The top is a saddle that was converged on DFT's forces, with a negative curvature along its mode. DFT relaxations from its two sides gave the structures before and after it. Those could stop at 0.05 eV/Å, so either may be a shelf and no true minimum.", "top_above_the_reactants_eV": {"rev-vdW-DF2": 0.67, "r²SCAN+rVV10": 0.77, "optB88-vdW": 0.63, "RPBE": 0.44, "range": "0.33 eV, 53% of their mean size (0.14 eV without RPBE)"}, "reaction_energy_eV": {"rev-vdW-DF2": -0.12, "r²SCAN+rVV10": -0.17, "optB88-vdW": -0.1, "RPBE": 0.27, "range": "0.44 eV, 267% of their mean size (0.07 eV without RPBE)", "signs": "differ, but only by RPBE's"}, "rates": {"about": "By transition-state theory, at kT/h over the highest in free energy of the top and the two sides, with no tunnelling, diffusion or count of equivalent paths. Where two fragments meet, a constant is per site, and is to be multiplied by both coverages. The adsorbate's atoms vibrate harmonically on a rigid slab, with imaginary modes and those under 50 cm⁻¹ raised to that, which understates the entropy of what is loosely bound.", "°C": [200, 300, 400], "forward": {"rev-vdW-DF2_zero_point_change_to_the_top_eV": -0.04, "rev-vdW-DF2_prefactor_over_the_top_at_300_°C_per_s": "3.5e+13", "log10_rate_constant_per_s": {"rev-vdW-DF2": [6.7, 8.0, 8.9], "r²SCAN+rVV10": [5.6, 7.1, 8.1], "optB88-vdW": [7.2, 8.4, 9.2], "RPBE": [9.2, 10.0, 10.6], "range": [3.6, 2.9, 2.5], "range_without_RPBE": [1.6, 1.3, 1.1]}}, "backward": {"rev-vdW-DF2_zero_point_change_to_the_top_eV": 0.02, "rev-vdW-DF2_prefactor_over_the_top_at_300_°C_per_s": "6.3e+13", "log10_rate_constant_per_s": {"rev-vdW-DF2": [5.0, 6.6, 7.7], "r²SCAN+rVV10": [3.4, 5.3, 6.6], "optB88-vdW": [5.7, 7.2, 8.2], "RPBE": [11.7, 12.1, 12.4], "range": [8.3, 6.8, 5.8], "range_without_RPBE": [2.3, 1.9, 1.6]}}}, "in_rev-vdW-DF2": {"apart": {"Ir(CH3C(O)CHC(CH2)O)(acac)*": "Ir to 2 Al and 2 Ir; C to 1 Ir (×3); C to 1 Al; O to 1 Al (×3)", "Ir(acac)*": "Ir to 2 Al and 2 Ir; C to 1 Ir; C to 1 Al; O to 1 Al and 1 Ir", "CH3C(O)CHC(CH2)O*": "C to 1 Ir (×2); C to 1 Al; O to 1 Al (×2)"}, "along_the_path": {"before": {"eV_against_the_top_on_the_structures_mesh": -0.66, "parting_Ir1–O14_Å": 2.04, "bonded": "Ir to 2 Al and 2 Ir; C to 1 Ir (×3); C to 1 Al; O to 1 Al (×3)"}, "top": {"eV_against_the_top_on_the_structures_mesh": 0.0, "parting_Ir1–O14_Å": 2.47, "bonded": "Ir to 2 Al and 2 Ir; C to 1 Ir (×2); C to 1 Al; O to 1 Al (×2)"}, "after": {"eV_against_the_top_on_the_structures_mesh": -0.23, "parting_Ir1–O14_Å": 2.86, "bonded": "Ir to 2 Al and 2 Ir; C to 1 Ir (×2); C to 1 Al; O to 1 Al (×2)"}}, "at_the_top": {"bonds_to_the_slab_Å": {"Ir1–Al(s)": [2.57, 3.08], "Ir1–Ir(s)": [2.6, 2.66], "C2–Ir(s)": [2.23], "C5–Al(s)": [2.44], "O6–Al(s)": [1.85], "C7–Ir(s)": [2.25], "O14–Al(s)": [1.93]}, "own_bonds_Å": {"C2–C5": 1.43, "C5–O6": 1.33, "C5–C7": 1.48, "C7–C9": 1.43, "C9–C10": 1.49, "C9–O14": 1.32, "C15–C19": 1.5, "Ir1–O20": 2.02, "C19–O20": 1.29, "C19–C21": 1.4, "C21–C23": 1.4, "C23–C24": 1.5, "Ir1–O28": 2.0, "C23–O28": 1.3}, "bader_charge_e": -1.51, "bader_charges_e": {"Ir1": 0.28, "C2": -0.11, "C5": 0.62, "O6": -1.31, "C7": -0.09, "C9": 0.62, "C10": 0.0, "O14": -1.26, "C15": 0.03, "C19": 0.71, "O20": -1.06, "C21": -0.03, "C23": 0.67, "C24": 0.02, "O28": -1.07}, "work_function_eV": {"clean": 5.18, "with_it": 4.04}, "d_band_centre_of_the_bonded_atoms_when_clean_eV": -1.7, "largest_move_of_a_slab_atom_Å": 0.23, "wavenumbers_cm-1": "88i 28 38 54 73 85 94 98 114 116 135 148 156 168 179 220 229 256 262 271 276 317 350 375 408 421 432 451 499 520 532 604 607 637 641 674 786 795 826 889 901 930 937 956 981 991 994 1001 1009 1013 1014 1157 1172 1246 1267 1307 1317 1333 1344 1345 1350 1392 1400 1403 1412 1421 1428 1437 1441 1489 1521 2913 2920 2950 2970 2987 3007 3028 3037 3045 3049 3054 3110 3114", "structure_Å": "Ir1 0.00 0.00 1.91; C2 4.07 -2.95 2.11; H3 5.10 -3.03 2.46; H4 3.51 -2.11 2.53; C5 3.39 -4.21 2.03; O6 4.09 -5.34 1.99; C7 1.93 -4.42 2.07; H8 1.67 -5.37 2.54; C9 0.97 -3.38 2.31; C10 -0.29 -3.66 3.06; H11 -0.15 -3.29 4.09; H12 -0.53 -4.73 3.07; H13 -1.13 -3.08 2.64; O14 1.26 -2.12 2.03; C15 -1.60 -0.65 5.85; H16 -0.75 -1.18 6.31; H17 -2.33 -1.41 5.53; H18 -2.07 0.00 6.60; C19 -1.13 0.13 4.66; O20 -0.54 -0.59 3.76; C21 -1.31 1.51 4.58; H22 -1.81 2.00 5.42; C23 -0.85 2.33 3.55; C24 -1.00 3.82 3.59; H25 -0.01 4.30 3.53; H26 -1.51 4.15 4.50; H27 -1.55 4.15 2.70; O28 -0.27 1.90 2.46; Al(s) -0.97 1.48 0.05; Al(s) 1.57 -1.97 0.14; Ir(s) 1.54 0.57 -0.18; Ir(s) -0.90 -1.21 -0.21; Ir(s) 4.00 -2.83 -0.12; Al(s) 4.08 -5.62 0.16; Ir(s) 1.51 -4.63 -0.13"}}, "notes": ["Whatever has over nine atoms other than H is in a wider cell than the rest. Each energy is taken against its own cell's clean slab."], "run_times": ["a search for a fragment's poses with the learned potential PET-MAD (140 atoms): 1,396 s on 16 vCPUs (AMD EPYC).", "a search for a step's saddles with the learned potential PET-MAD, 3 runs (140 atoms): 2,233 to 5,405 s each on 16 vCPUs (AMD EPYC, Intel Xeon).", "rev-vdW-DF2 search for a saddle and its ends in our DFT code, with the learned potential PET-MAD choosing the steps, 3 runs (140 atoms): 2,282 to 3,070 s each on 16 vCPUs (AMD EPYC).", "rev-vdW-DF2 relaxation of a slab in our DFT code (112 atoms): 81 s on 16 vCPUs (AMD EPYC).", "rev-vdW-DF2 single point on a slab in our DFT code, with a search for lower electronic states, 3 runs (112 to 140 atoms): 55 to 773 s each on 16 vCPUs (AMD EPYC, Intel Xeon).", "r²SCAN+rVV10 single point on a slab in our DFT code, with a search for lower electronic states, 2 runs (112 to 140 atoms): 180 to 202 s each on 16 vCPUs (AMD EPYC).", "optB88-vdW single point on a slab in our DFT code, with a search for lower electronic states, 2 runs (112 to 140 atoms): 84 to 88 s each on 16 vCPUs (AMD EPYC).", "RPBE single point on a slab in our DFT code, with a search for lower electronic states, 2 runs (112 to 140 atoms): 48 to 67 s each on 16 vCPUs (AMD EPYC, Intel Xeon).", "searches for saddles and their ends with a learned potential, and not DFT (140 atoms): 13 s on one shared H100.", "rev-vdW-DF2 force constants of an adsorbate by finite differences in our DFT code, 5 runs (140 atoms): 1,195 to 2,028 s each on 16 vCPUs (AMD EPYC, Intel Xeon)."]}